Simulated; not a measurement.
{"formula": "La8SiSe4S3", "space_group": "R-3m", "property": "orbital make-up of the electronic states", "method": {"name": "r²SCAN+rVV10, with Löwdin's projections of the states", "program": "our DFT code", "known_error": "In our tests on 61 crystals, our DFT code and VASP agreed within 0.05 eV on a centre and 1 point on a share nine times in ten, but another choice of orbitals often changes a share by 10 to 60% of itself, and typically moves a centre by 0.1 eV, or by 0.3 for an early metal's d and 0.7 for a metal's p."}, "notes": ["Our DFT code projects the states on free atoms' orbitals, made orthogonal by Löwdin's method, and our own script averages over energy, so counts and shares are approximate.", "A shell's centre is the mean energy of the middle 80% of its filled states, over all its element's atoms, and its marks are the means around their 10% and 90% points. Its count includes its share of the bonds, so a formally empty shell has one too.", "Energies are from the Fermi level, and states are counted down to −12 eV, or −17 for La 5d, Si 3p, Se 4p and S 3p. A shell may have gaps between its marks, so its centre is a mean and needn't be a level. Weight in a distant band can pull a mark far out, and the centre too.", "Densities of states are of both spins, and are converged to about 5%, except beside narrow peaks and in dips. Those at the Fermi level are averaged over about 0.1 eV, so beside a steep edge they take in its tail.", "The rest of the states lies in shells that aren't named, such as most elements' outer s, or in no orbital, as between the atoms. Most metals' empty p shells aren't projected on, so their neighbours' counts and shares take in part of that weight.", "The d shell of La is wide enough to take in part of the neighbours' states, so its weight in the filled states and at the Fermi level can be too high.", "The f shell of La is empty in the free atom, so its count is mixed in from other states, and its weight in the filled states and at the Fermi level depends much on the projection.", "These states are calculated without spin–orbit coupling, which would split Se 4p."], "values": {"filled_shells": {"La 5d": {"electrons_per_atom": 2.1, "centre_eV": null, "lower_mark_eV": null, "upper_mark_eV": -0.4}, "La 4f": {"electrons_per_atom": 0.2, "centre_eV": -2.34, "lower_mark_eV": -4.7, "upper_mark_eV": -0.2}, "Si 3p": {"electrons_per_atom": 2.9, "centre_eV": -1.66, "lower_mark_eV": -2.1, "upper_mark_eV": -1.2}, "Se 4p": {"electrons_per_atom": 4.5, "centre_eV": -4.18, "lower_mark_eV": -5.1, "upper_mark_eV": -3.6}, "S 3p": {"electrons_per_atom": 4.5, "centre_eV": -4.65, "lower_mark_eV": -5.3, "upper_mark_eV": -3.8}}, "states_at_the_fermi_level_per_eV_per_atom": 0.47, "mean_states_per_eV_per_atom_in_ranges_from_the_fermi_level": {"−1.5 to 0 eV": 0.26, "−0.3 to 0 eV": 0.39, "0 to 0.3 eV": 0.53, "0 to 1.5 eV": 0.92}, "shares_at_the_fermi_level_percent": {"La 5d": 72, "La 4f": 16, "Se 4p": 4, "Si 3p": 2, "S 3p": 2, "the rest": 5}, "states_at_the_fermi_level_per_eV_per_atom_of_its_element": {"La 5d": 0.68, "La 4f": 0.15, "Si 3p": 0.14, "Se 4p": 0.07, "S 3p": 0.043}}, "structure": {"cell": {"a": 8.48, "c": 21.114}, "sites": [["La", "6c", 0, 0, 0.2558], ["La", "18h", 0.1666, 0.8334, 0.5884], ["Si", "3a", 0, 0, 0], ["Se", "3b", 0, 0, 0.5], ["Se", "9d", 0.5, 0, 0.5], ["S", "9e", 0.5, 0, 0]], "relaxed_in": "r²SCAN+rVV10", "starting_structure": "a calculated one from the Alexandria database"}, "ground_state": {"method": "r²SCAN+rVV10", "program": "our DFT code", "energy_above_hull_meV_per_atom": 6, "magnetic_order": "none"}, "notes_on_the_results": {"notes": ["Part of La 5d lies far down, among the s bands, which pull its lower mark down to −8.8 eV, and can pull its centre too, which comes out at −3.15 eV, so neither is given as a value.", "Within 1.5 eV of the Fermi level the density of states, per eV and atom and averaged over about 0.1 eV, is highest (3.09) at the upper end of that range. Within 1.5 eV of the Fermi level it is lowest (0.086) at −1.30 eV."]}, "run_times": {"this_property": ["Our DFT code, r²SCAN+rVV10 single point with density of states (16 atoms, 5×5×5 k-mesh, 10×10×10 k-mesh for the density of states): 44 s on 16 vCPUs (AMD EPYC)."]}}